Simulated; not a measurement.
{"material": "amorphous Hf₀.₈P₀.₂O₁.₈N₀.₂ on monolayer MoS₂", "family": "amorphous insulators on monolayer channels", "design": {"channel": "MoS2", "host": "Hf", "guest": "P", "share": 0.2, "nitrogen": 0.1}, "what": "one periodic stack of amorphous Hf₀.₈P₀.₂O₁.₈N₀.₂ and monolayer MoS₂, with two interfaces", "formula": "Hf30Mo12H8N8O72P8S24", "method": "A stack is periodic, with one perfect trigonal prismatic sheet of 12 formula units between the two faces of a film of the insulator. The film was melted and quenched alone by the learned potential PET-MAD, with every mass set to 25 u, and four hydrogens on each face, which extra anions balance (two H₂O in an oxide). Restraints kept it within 21 Å, the anions apart, and each hydrogen on an anion near its face. That potential, with D3's dispersion, laid the sheet on the film and set the stack's height. Then r²SCAN+rVV10 relaxed its atoms for up to about eight steps at Γ, and r²SCAN at one other k-point lined up the sheet and the film's middle by the potentials at their atoms. The insulator's edges are medians over 6 cells of the glass alone, which PET-MAD quenched and r²SCAN relaxed. They are from PBE0 with 1/ε∞ of exact exchange, in one snapshot of PET-MAD's zero-point and 300 K vibrations. The sheet is cut from the 2H crystal, as r²SCAN+rVV10 relaxes that. Its edges are the free sheet's in HSE06, each moved as spin–orbit coupling moves r²SCAN's. The code is our DFT code, but for the crystal, the spin–orbit shifts and the glass's ε∞, which are VASP's.", "check_against_measurements": {"summary": "This method failed its check, against 20 barriers for holes by photoemission on MoS₂ and WS₂ of one or more layers. A change of insulator was 1.31 eV off (root mean square), where 0.5 was allowed and predicting no change gives 1.28. The values were 1.0 eV off, and the worst, one each of TiO₂ and ZnO, 2.5 eV. Three changes of channel on silica were 0.95 eV off, against 0.57. Six conduction edges by internal photoemission were from 0.4 eV too low to 1.4 eV too high. These figures are from before hydrogen was tethered to the anions in the melt. The channel's gap, which the barrier for electrons subtracts, is unchecked, as are the density, the permittivity and the bonds.", "properties": {}}, "caveats": ["The barriers rest on the dipoles of the film's faces, which the potential and the assumed amount of hydrogen set, and the standard errors leave that out. The potential feels no long-range field, and nothing keeps a film unpolarised. So a stack's barriers are for the film's middle, between faces whose own can differ by 2 eV. An insulator that is grown on a sheet may meet it quite differently, and its screening of the sheet's gap isn't included.", "A stack has a gap if r²SCAN gives it over 0.3 eV at its one k-point. The others are averaged in, and the mean is unsound if they are the majority.", "By our own rule, a cell is partly crystallised if its cations' strongest Bragg peak is over half a perfect crystal's. Glassy ones have 0.15 to 0.4 of it, and some lie between.", "The hybrid's gaps of these glasses can miss those of real films by about 2 eV either way. Silica's is 9.9 eV against a measured 8.9 (Afanas'ev and Stesmans, 2000).", "The quick quench leaves defects in some films, such as molecules of water, or silicon with under four anions."], "against_photoemission": "This very pair wasn't compared. In the check's HfO₂ on multilayer MoS₂, the barrier for holes is 0.19 eV above the median of 2 series of measurements (whose values span 0.2 eV). Nitrogen moves the valence edge, and this design may miss by another amount.", "this_stack": {"electron_barrier_ev": 2.671, "hole_barrier_ev": 1.203, "r2scan_gap_at_one_k_point_ev": 1.762}, "mean_of_all_stacks": {"electron_barrier_ev": 2.247, "hole_barrier_ev": 1.617, "percent_with_a_gap": 81.25}, "partly_crystallised": false, "strongest_bragg_peak_of_the_cations": 0.253, "closest_pair_across_without_hydrogen": {"atoms": "S–P", "angstrom": 2.31}, "hydrogens_on_no_anion": 0, "oxygens_with_two_or_more_hydrogens": 2, "quench_ps": 14.7, "structure_from_learned_potential": {"lattice_angstrom": [[11.0, 0.0, 0.0], [-5.5, 9.526, 0.0], [0.0, 0.0, 24.215]], "sites_fractional": [["Mo", 0.1386, 0.6664, 0.0623], ["S", 0.8044, 0.3346, 0.9976], ["S", 0.806, 0.3347, 0.1249], ["Mo", 0.3043, 0.0005, 0.0624], ["S", 0.9725, 0.67, 0.9986], ["S", 0.9728, 0.6647, 0.1271], ["Mo", 0.1378, 0.1676, 0.0627], ["S", 0.8042, 0.8337, 0.0004], ["S", 0.8012, 0.8323, 0.1289], ["Mo", 0.3032, 0.4992, 0.0625], ["S", 0.9689, 0.165, 0.999], ["S", 0.9709, 0.1708, 0.1264], ["Mo", 0.4703, 0.8335, 0.0628], ["S", 0.139, 0.5009, 0.9977], ["S", 0.1375, 0.5003, 0.1264], ["Mo", 0.4703, 0.3335, 0.0626], ["S", 0.1353, 0.9985, 0.9988], ["S", 0.1395, 0.003, 0.1267], ["Mo", 0.6357, 0.6663, 0.0642], ["S", 0.3048, 0.3339, 0.9986], ["S", 0.3042, 0.3336, 0.1271], ["Mo", 0.8025, 0.0007, 0.0645], ["S", 0.4717, 0.6666, 0.9989], ["S", 0.4665, 0.666, 0.1271], ["Mo", 0.6368, 0.1671, 0.0622], ["S", 0.3049, 0.8336, 0.9981], ["S", 0.3037, 0.8339, 0.1268], ["Mo", 0.8052, 0.5015, 0.0619], ["S", 0.4705, 0.1675, 0.998], ["S", 0.4709, 0.168, 0.1265], ["Mo", 0.9714, 0.8334, 0.0647], ["S", 0.6369, 0.5021, 0.9987], ["S", 0.6373, 0.4991, 0.1265], ["Mo", 0.9725, 0.3355, 0.0616], ["S", 0.6388, 0.0002, 0.9988], ["S", 0.6345, 0.0012, 0.1277], ["Hf", 0.8638, 0.8379, 0.7332], ["Hf", 0.1504, 0.9664, 0.6491], ["O", 0.4232, 0.2896, 0.5796], ["O", 0.2201, 0.202, 0.3848], ["Hf", 0.1083, 0.4588, 0.7463], ["O", 0.1048, 0.7307, 0.4519], ["O", 0.8965, 0.3404, 0.5042], ["P", 0.1583, 0.4346, 0.4418], ["Hf", 0.8329, 0.8184, 0.4684], ["N", 0.2254, 0.36, 0.7294], ["O", 0.2001, 0.8806, 0.3649], ["O", 0.5534, 0.0214, 0.3415], ["O", 0.3322, 0.979, 0.7007], ["O", 0.4311, 0.7854, 0.2587], ["O", 0.193, 0.4606, 0.5026], ["O", 0.2909, 0.7337, 0.6144], ["O", 0.7823, 0.3447, 0.3444], ["Hf", 0.6908, 0.2223, 0.5181], ["Hf", 0.8651, 0.3049, 0.4101], ["O", 0.7092, 0.1262, 0.4451], ["P", 0.5235, 0.827, 0.5098], ["O", 0.0667, 0.4981, 0.4231], ["O", 0.2934, 0.204, 0.2818], ["O", 0.6072, 0.9517, 0.6636], ["O", 0.2457, 0.2151, 0.498], ["Hf", 0.181, 0.8023, 0.7492], ["O", 0.9517, 0.0361, 0.4936], ["O", 0.8719, 0.6448, 0.34], ["O", 0.6174, 0.2195, 0.6966], ["O", 0.4446, 0.0587, 0.2522], ["O", 0.591, 0.0657, 0.7826], ["P", 0.9885, 0.0706, 0.5561], ["O", 0.7649, 0.1878, 0.2439], ["Hf", 0.4577, 0.9348, 0.6092], ["Hf", 0.2926, 0.3749, 0.547], ["O", 0.0445, 0.0087, 0.3185], ["Hf", 0.0306, 0.7945, 0.3014], ["O", 0.1925, 0.2231, 0.8827], ["O", 0.7523, 0.5015, 0.6722], ["O", 0.2902, 0.4826, 0.4063], ["O", 0.4727, 0.5193, 0.5072], ["Hf", 0.907, 0.1548, 0.2725], ["O", 0.3207, 0.4673, 0.2924], ["N", 0.7222, 0.4192, 0.5645], ["Hf", 0.6192, 0.1976, 0.2907], ["O", 0.5895, 0.1494, 0.5935], ["O", 0.0715, 0.1439, 0.2338], ["O", 0.1379, 0.4151, 0.8202], ["O", 0.278, 0.6801, 0.7513], ["O", 0.8865, 0.767, 0.2351], ["Hf", 0.4831, 0.6556, 0.2917], ["O", 0.2974, 0.4155, 0.6287], ["Hf", 0.2719, 0.3377, 0.8152], ["N", 0.6501, 0.8411, 0.4731], ["Hf", 0.4591, 0.1367, 0.759], ["Hf", 0.722, 0.1013, 0.7246], ["O", 0.0687, 0.2241, 0.5696], ["P", 0.132, 0.6469, 0.6263], ["O", 0.0769, 0.9999, 0.5733], ["O", 0.0728, 0.9084, 0.7357], ["Hf", 0.6773, 0.9671, 0.3914], ["O", 0.3952, 0.7166, 0.4796], ["O", 0.5608, 0.5649, 0.3428], ["O", 0.3015, 0.9876, 0.5927], ["O", 0.7058, 0.3925, 0.2357], ["N", 0.0295, 0.6168, 0.5766], ["P", 0.7768, 0.8047, 0.2223], ["O", 0.0998, 0.5213, 0.6624], ["O", 0.5342, 0.7969, 0.5736], ["Hf", 0.5867, 0.3194, 0.6279], ["N", 0.7738, 0.4332, 0.4442], ["O", 0.042, 0.9114, 0.4295], ["O", 0.5002, 0.4059, 0.4195], ["Hf", 0.5814, 0.5299, 0.7523], ["Hf", 0.6933, 0.8174, 0.6289], ["O", 0.518, 0.7652, 0.3665], ["Hf", 0.3805, 0.349, 0.3453], ["O", 0.2986, 0.9454, 0.809], ["O", 0.5435, 0.3194, 0.3237], ["Hf", 0.3386, 0.1181, 0.5235], ["O", 0.6499, 0.7136, 0.7046], ["O", 0.4579, 0.3765, 0.6891], ["O", 0.5281, 0.2357, 0.4906], ["O", 0.3422, 0.2087, 0.7889], ["O", 0.7919, 0.9389, 0.2445], ["Hf", 0.8406, 0.6278, 0.5968], ["O", 0.0667, 0.3733, 0.2763], ["O", 0.8848, 0.3126, 0.737], ["Hf", 0.8115, 0.4525, 0.7415], ["Hf", 0.9601, 0.5555, 0.495], ["O", 0.0163, 0.5953, 0.7632], ["O", 0.9005, 0.826, 0.6515], ["Hf", 0.5031, 0.62, 0.4285], ["O", 0.8437, 0.9918, 0.5859], ["O", 0.6691, 0.6523, 0.5932], ["O", 0.6295, 0.6816, 0.2301], ["O", 0.2884, 0.9811, 0.4593], ["O", 0.1572, 0.9625, 0.2439], ["O", 0.1577, 0.7343, 0.2779], ["O", 0.4581, 0.5161, 0.8104], ["O", 0.1068, 0.7525, 0.6652], ["O", 0.516, 0.9647, 0.522], ["O", 0.2235, 0.1692, 0.6664], ["O", 0.6965, 0.6354, 0.4326], ["Hf", 0.3599, 0.8909, 0.2955], ["N", 0.8682, 0.136, 0.3545], ["Hf", 0.7019, 0.4808, 0.3706], ["O", 0.8251, 0.903, 0.3936], ["P", 0.1493, 0.0861, 0.2676], ["O", 0.8278, 0.9968, 0.737], ["Hf", 0.0226, 0.0906, 0.3982], ["Hf", 0.6309, 0.4664, 0.4935], ["O", 0.0494, 0.2779, 0.4309], ["N", 0.8557, 0.672, 0.5142], ["N", 0.7924, 0.6527, 0.7786], ["O", 0.6263, 0.3732, 0.7783], ["P", 0.1619, 0.8744, 0.4272], ["P", 0.2949, 0.3296, 0.6788], ["H", 0.6704, 0.4556, 0.2295], ["H", 0.1778, 0.4144, 0.2813], ["H", 0.7588, 0.3943, 0.2033], ["H", 0.0494, 0.4508, 0.2801], ["H", 0.8131, 0.6443, 0.8189], ["H", 0.1239, 0.2322, 0.9041], ["H", 0.3741, 0.7061, 0.758], ["H", 0.2567, 0.9885, 0.8308]]}, "structure_after_r2scan": {"lattice_angstrom": [[11.0, 0.0, 0.0], [-5.5, 9.526, 0.0], [0.0, 0.0, 24.215]], "sites_fractional": [["Mo", 0.1191, 0.6783, 0.0615], ["S", 0.7838, 0.3445, 0.9972], ["S", 0.786, 0.3466, 0.1257], ["Mo", 0.285, 0.0119, 0.0618], ["S", 0.9526, 0.6797, 0.9971], ["S", 0.9537, 0.6765, 0.1262], ["Mo", 0.1175, 0.1781, 0.0615], ["S", 0.7845, 0.8454, 0.0001], ["S", 0.7862, 0.8436, 0.1277], ["Mo", 0.2844, 0.5114, 0.0619], ["S", 0.9492, 0.1769, 0.9976], ["S", 0.953, 0.1821, 0.1265], ["Mo", 0.4519, 0.8452, 0.0625], ["S", 0.1188, 0.5117, 0.997], ["S", 0.1183, 0.512, 0.1264], ["Mo", 0.4508, 0.3441, 0.0618], ["S", 0.1177, 0.0107, 0.9971], ["S", 0.1201, 0.0139, 0.1256], ["Mo", 0.6157, 0.6761, 0.0633], ["S", 0.2849, 0.3454, 0.9974], ["S", 0.284, 0.344, 0.1266], ["Mo", 0.7841, 0.0136, 0.0639], ["S", 0.4522, 0.6784, 0.9979], ["S", 0.448, 0.6767, 0.1268], ["Mo", 0.6174, 0.1781, 0.0625], ["S", 0.2863, 0.8455, 0.9974], ["S", 0.2845, 0.8451, 0.1268], ["Mo", 0.785, 0.5123, 0.0613], ["S", 0.4516, 0.1781, 0.9974], ["S", 0.4504, 0.1781, 0.1268], ["Mo", 0.9542, 0.845, 0.0628], ["S", 0.6171, 0.5125, 0.9974], ["S", 0.6169, 0.5086, 0.1262], ["Mo", 0.9519, 0.3459, 0.0615], ["S", 0.6191, 0.0119, 0.9984], ["S", 0.616, 0.0123, 0.128], ["Hf", 0.8807, 0.8382, 0.7349], ["Hf", 0.1495, 0.9598, 0.6467], ["O", 0.4208, 0.2764, 0.5814], ["O", 0.222, 0.1958, 0.3843], ["Hf", 0.1265, 0.4609, 0.7471], ["O", 0.108, 0.7282, 0.4525], ["O", 0.8936, 0.3332, 0.504], ["P", 0.1573, 0.4309, 0.445], ["Hf", 0.8322, 0.8119, 0.4674], ["N", 0.2378, 0.3541, 0.7312], ["O", 0.1986, 0.871, 0.3632], ["O", 0.55, 0.9982, 0.3402], ["O", 0.3645, 0.9734, 0.6966], ["O", 0.42, 0.7575, 0.2617], ["O", 0.192, 0.4525, 0.506], ["O", 0.2972, 0.7309, 0.6129], ["O", 0.7896, 0.3423, 0.3413], ["Hf", 0.6879, 0.2135, 0.5166], ["Hf", 0.8664, 0.3006, 0.4089], ["O", 0.7073, 0.1215, 0.4426], ["P", 0.5304, 0.8344, 0.5145], ["O", 0.0656, 0.494, 0.426], ["O", 0.2955, 0.1992, 0.2779], ["O", 0.62, 0.9549, 0.6685], ["O", 0.2492, 0.2085, 0.4983], ["Hf", 0.2013, 0.8027, 0.7468], ["O", 0.9538, 0.0336, 0.4936], ["O", 0.8806, 0.6398, 0.3389], ["O", 0.6398, 0.2219, 0.6955], ["O", 0.4465, 0.0418, 0.2498], ["O", 0.6151, 0.0758, 0.7849], ["P", 0.9912, 0.0671, 0.5558], ["O", 0.7719, 0.1943, 0.2437], ["Hf", 0.4584, 0.9372, 0.6185], ["Hf", 0.2942, 0.3643, 0.5493], ["O", 0.0476, 0.0084, 0.3166], ["Hf", 0.0292, 0.7943, 0.2993], ["O", 0.1913, 0.2069, 0.8793], ["O", 0.7615, 0.5014, 0.6712], ["O", 0.2904, 0.4884, 0.4105], ["O", 0.4765, 0.5107, 0.5118], ["Hf", 0.9141, 0.1639, 0.2732], ["O", 0.3198, 0.4599, 0.3012], ["N", 0.7207, 0.4166, 0.5633], ["Hf", 0.6144, 0.1786, 0.2924], ["O", 0.589, 0.1456, 0.5937], ["O", 0.0724, 0.1454, 0.2319], ["O", 0.1615, 0.4228, 0.8208], ["O", 0.2997, 0.6815, 0.7467], ["O", 0.8773, 0.7683, 0.235], ["Hf", 0.4912, 0.6408, 0.2945], ["O", 0.3065, 0.4103, 0.6309], ["Hf", 0.2873, 0.3353, 0.8153], ["N", 0.6518, 0.8403, 0.4757], ["Hf", 0.4839, 0.1422, 0.7583], ["Hf", 0.7433, 0.107, 0.7262], ["O", 0.0741, 0.2197, 0.5711], ["P", 0.138, 0.6453, 0.6252], ["O", 0.0771, 0.9933, 0.5721], ["O", 0.0908, 0.9075, 0.7349], ["Hf", 0.6803, 0.9604, 0.3915], ["O", 0.398, 0.7156, 0.4883], ["O", 0.5837, 0.5259, 0.3141], ["O", 0.3001, 0.9799, 0.5921], ["O", 0.6633, 0.3748, 0.2405], ["N", 0.0322, 0.6177, 0.5765], ["P", 0.7717, 0.8119, 0.2221], ["O", 0.1047, 0.5194, 0.6616], ["O", 0.5476, 0.8118, 0.5781], ["Hf", 0.5922, 0.3164, 0.6276], ["N", 0.7755, 0.4275, 0.442], ["O", 0.0439, 0.907, 0.4286], ["O", 0.5004, 0.4198, 0.4151], ["Hf", 0.5967, 0.5263, 0.7529], ["Hf", 0.7046, 0.8246, 0.6331], ["O", 0.5353, 0.7422, 0.3679], ["Hf", 0.3859, 0.3338, 0.3443], ["O", 0.3168, 0.9493, 0.806], ["O", 0.5332, 0.2744, 0.3373], ["Hf", 0.3428, 0.1112, 0.5229], ["O", 0.6656, 0.7136, 0.7083], ["O", 0.4684, 0.3692, 0.6898], ["O", 0.529, 0.2347, 0.4889], ["O", 0.3629, 0.2099, 0.7888], ["O", 0.7921, 0.9466, 0.2458], ["Hf", 0.8406, 0.6242, 0.5949], ["O", 0.0747, 0.3779, 0.281], ["O", 0.9059, 0.3171, 0.7389], ["Hf", 0.8313, 0.4577, 0.7393], ["Hf", 0.9636, 0.5506, 0.495], ["O", 0.0387, 0.5992, 0.7628], ["O", 0.9126, 0.83, 0.653], ["Hf", 0.4948, 0.618, 0.4397], ["O", 0.8492, 0.9934, 0.587], ["O", 0.6787, 0.6621, 0.5952], ["O", 0.6223, 0.694, 0.2239], ["O", 0.2922, 0.9789, 0.4565], ["O", 0.1525, 0.96, 0.2389], ["O", 0.1511, 0.7304, 0.2729], ["O", 0.4773, 0.5104, 0.8125], ["O", 0.1182, 0.7535, 0.6649], ["O", 0.5208, 0.9702, 0.5218], ["O", 0.2317, 0.1624, 0.6673], ["O", 0.6922, 0.6364, 0.4295], ["Hf", 0.3545, 0.8728, 0.2927], ["N", 0.869, 0.1323, 0.355], ["Hf", 0.7065, 0.4722, 0.3654], ["O", 0.8294, 0.9007, 0.3937], ["P", 0.149, 0.0839, 0.2646], ["O", 0.846, 0.9983, 0.7377], ["Hf", 0.0257, 0.0883, 0.3988], ["Hf", 0.6381, 0.4639, 0.4893], ["O", 0.0522, 0.2749, 0.4315], ["N", 0.8527, 0.6623, 0.5116], ["N", 0.811, 0.6468, 0.7774], ["O", 0.6458, 0.3709, 0.7773], ["P", 0.1637, 0.87, 0.4259], ["P", 0.3052, 0.3225, 0.68], ["H", 0.6361, 0.4447, 0.249], ["H", 0.1903, 0.4184, 0.2897], ["H", 0.7423, 0.4132, 0.2154], ["H", 0.0583, 0.4565, 0.2822], ["H", 0.834, 0.6387, 0.8176], ["H", 0.1172, 0.2132, 0.8977], ["H", 0.3974, 0.7092, 0.7502], ["H", 0.2756, 0.998, 0.8247]]}, "definitions": "The barrier for holes is the channel's valence edge less the insulator's, and that for electrons is the insulator's conduction edge less the channel's. By our own rule, the glass's valence edge passes over one filled level for every 20 anions, which in oxides usually puts it 0.2 to 0.7 eV under the highest, and with nitrogen can put it further. Its conduction edge passes over up to as many empty levels that are spread over fewer than ten atoms.", "run_times": ["r²SCAN and HSE06 on the channel in our DFT code, 2 runs (3 to 12 atoms): 8 to 30 s each on 16 vCPUs (AMD EPYC, Intel Xeon).", "melt, quench and vibrations of the glass with PET-MAD, 6 runs (105 atoms): 2,264 to 3,047 s each on 4 vCPUs (AMD EPYC).", "r²SCAN relaxation of the glass in our DFT code, 6 runs (105 atoms): 192 to 1,246 s each on 16 vCPUs (AMD EPYC, Intel Xeon).", "levels of the glass in our DFT code, once with HSE06 and twice with dielectric-dependent PBE0, 6 runs (105 atoms): 442 to 782 s each on 16 vCPUs (AMD EPYC).", "melt and quench of the film with PET-MAD, 16 runs (126 atoms): 1,918 to 2,614 s each on 4 vCPUs (AMD EPYC).", "relaxation of the sheet on the film with PET-MAD and D3, 16 runs (162 atoms): 394 to 1,033 s each on 4 vCPUs (AMD EPYC, Intel Xeon).", "r²SCAN+rVV10 relaxation of the stack in our DFT code, 16 runs (162 atoms): 95 to 273 s each on 16 vCPUs (AMD EPYC)."]}